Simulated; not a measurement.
{"layers_of": "Si", "formula": "Si", "series": "Only the coverage changes.", "face": "Ru(10-15)", "about": "Part of a network of reactions for the thermal atomic layer deposition of Ru on itself. The slab was cut from the crystal at rev-vdW-DF2's lattice (a = 2.711, c = 4.276 Å), and is 7.2 Å thick, with its lowest 50% of atoms held. It has narrow (0001) terraces, between steps of both close-packed sorts. In rev-vdW-DF2's tests of this slab with Cl, CO and an adatom, a finer k-mesh than the energies' moved an energy of adsorption by up to 0.01 eV (0.6%), a wider cell (where the site was the same) by 0.01 eV (0.6%), and more held layers by 0.13 eV (7.0%), where the percentages are of those energies' mean size.", "method": "Plane-wave PAW DFT in our DFT code. rev-vdW-DF2 made the structures and vibrations, from starts that learned potentials proposed, and r²SCAN+rVV10, optB88-vdW and RPBE are single points on those structures. optB88-vdW is close kin to rev-vdW-DF2, so their agreement shows little. RPBE has no dispersion, so it binds large fragments too weakly, to the slab and to each other. A star marks what is adsorbed. Energies are electronic, with no zero-point energy unless they say so. PET-MAD ran with D3 dispersion. The slab is Ru80, with its lowest 40 atoms held, in a cell of 1.35 nm² by 25 Å, with a dipole correction. Its k-mesh is 2×2 shifted for structures and 3×3 for energies, which are extrapolated from a Gaussian smearing of 0.2 eV. Each energy had a search for lower electronic states. rev-vdW-DF2's also tested for a magnet, and the other methods have spin only where it found one. Each layer is the lowest that was found with every copy whole and touching the slab, and with no atom of the slab over about 1.8 Å from its site. It has to repeat with the cell, so an order that doesn't fit is missed. Copies may not come within bonding distance, of about 1.25 single bonds, except by metal, Si or B atoms, or as bare P. Nothing here tests a layer against breaking up, or against a compound of the film.", "known_errors": ["Against 9 binding energies of H, O and small molecules on Ru, Rh and Ir, derived from measurements, the mean absolute error was 0.33 eV (29% of the mean size) in rev-vdW-DF2, 0.49 (43%) in r²SCAN+rVV10, 0.33 (29%) in optB88-vdW and 0.29 (25%) in RPBE. In rev-vdW-DF2, all of them were too strong. RPBE's error is mostly that of NH₃ and two alkanes, which it binds too weakly or not at all. In rev-vdW-DF2, 7 differences between them of over 0.2 eV (0.61 on average) were 25% off, and 100% had the right sign. So rev-vdW-DF2 missed our pass mark (0.2 eV and 25%, with differences under 50% off and 85% right in sign). Trends between faces are barely tested. No measured case had a halogen, a precursor or a large ligand, or was on Mo or a compound.", "Against the 7 densest layers seen in vacuum on Ru and Rh, the mean absolute error was 0.10 of a layer (17% of the mean size) in rev-vdW-DF2, 0.14 (23%) in r²SCAN+rVV10, 0.10 (17%) in optB88-vdW and 0.08 (14%) in RPBE. Ours end where one more molecule binds by under 30 kT, partly at assumed temperatures, and Cl's and Br's were 56% and 31% too dense in rev-vdW-DF2, though slow sticking may limit the measured ones. Against 2 measured falls of binding with coverage on Ru, the mean absolute error was 0.18 eV (41% of the mean size) in rev-vdW-DF2, 0.15 (34%) in r²SCAN+rVV10, 0.18 (40%) in optB88-vdW and 0.07 (16%) in RPBE. So rev-vdW-DF2 met our pass mark (20% in the layers, and 0.2 eV and 50% in the falls). No measured case was of a large ligand, or on Mo or a compound.", "For 42 random fragments and faces, a search twice as long from another seed differed by 0.010 eV a copy on average over 216 counts (4% of their mean change with coverage), and 0.24 at worst, where no atom of the slab had moved by over 0.8 Å. Where one had, it was 0.037 eV a copy on average over 69 counts (11% of their mean change with coverage), and 0.23 at worst.", "In 54 random cases with no spin in the narrower cells, VASP's r²SCAN+rVV10 gave the changes in a copy's mean energy with coverage within 0.011 eV of this program's on average (2.4% of their mean size), and 0.05 eV at worst."], "search": "At each count the learned potential PET-MAD began 64 to 128 relaxations, of ordered and random arrangements and of changes to the lowest. Another learned potential also ranked the lowest, with short anneals. DFT relaxed up to 4 of each count, and a lower one may exist.", "reaction": "SiH4(g) → Si* + 2 H2(g)", "how_to_read": "A further copy's energy is the mean for those added since the row before. Structures have z from the clean slab's highest atom. Only the last listed copy vibrates, with everything else still, and it needn't be a typical one.", "clean_face_in_rev-vdW-DF2": {"sides_Å": [[12.57, 0.0], [-1.17, 10.78]], "repeats_of_its_smallest_cell": 4, "work_function_eV": 4.87, "highest_atoms_Å": "Ru 11.09 9.38 -2.29; Ru 11.38 6.69 -2.30; Ru 11.67 3.99 -2.30; Ru 11.97 1.30 -2.30; Ru 3.05 8.51 -1.58; Ru 3.34 5.82 -1.58; Ru 3.63 3.12 -1.58; Ru 3.93 0.43 -1.58; Ru 9.04 7.80 -1.49; Ru 9.34 5.10 -1.49; Ru 9.63 2.41 -1.49; Ru 8.75 10.49 -1.49; Ru 0.99 6.92 -0.91; Ru 1.29 4.23 -0.91; Ru 1.58 1.53 -0.91; Ru 0.70 9.62 -0.91; Ru 6.67 8.90 -0.76; Ru 6.97 6.21 -0.76; Ru 7.26 3.52 -0.76; Ru 7.55 0.82 -0.76; Ru 11.30 8.04 -0.15; Ru 11.60 5.35 -0.15; Ru 11.89 2.65 -0.15; Ru 11.01 10.74 -0.15; Ru 4.74 7.33 0.00; Ru 5.03 4.64 0.00; Ru 5.32 1.94 0.00; Ru 4.44 10.03 0.00"}, "layers": [{"copies": 1, "per_nm²": 0.7, "each_further_copy_eV": {"rev-vdW-DF2": -2.31, "r²SCAN+rVV10": -2.45, "optB88-vdW": -2.13, "RPBE": -1.95, "range": "0.50 eV, 23% of their mean size (0.32 eV without RPBE)", "signs": "agree"}, "in_rev-vdW-DF2": {"copies_by_their_bonds": {"Si to 5 Ru": 1}, "bonds_to_the_slab_Å": {"Si–Ru": "2.42 to 2.62"}, "mean_bader_charge_e": 0.29, "work_function_eV": 4.91, "largest_move_of_a_slab_atom_Å": 0.11, "the_last_copy's_wavenumbers_cm-1": "210 230 294", "structure_Å": "Si 9.95 1.08 0.42"}}, {"copies": 4, "per_nm²": 3.0, "each_further_copy_eV": {"rev-vdW-DF2": -2.09, "r²SCAN+rVV10": -2.16, "optB88-vdW": -1.92, "RPBE": -1.71, "range": "0.45 eV, 23% of their mean size (0.24 eV without RPBE)", "signs": "agree"}, "mean_of_all_copies_eV": {"rev-vdW-DF2": -2.15, "r²SCAN+rVV10": -2.23, "optB88-vdW": -1.97, "RPBE": -1.77}, "in_rev-vdW-DF2": {"copies_by_their_bonds": {"Si to 5 Ru": 4}, "bonds_to_the_slab_Å": {"Si–Ru": "2.38 to 2.61"}, "to_the_nearest_other_copy_Å": "5.42", "mean_bader_charge_e": 0.27, "work_function_eV": 5.05, "largest_move_of_a_slab_atom_Å": 0.11, "the_last_copy's_wavenumbers_cm-1": "145 222 309", "structure_Å": "Si 9.94 1.08 0.44; Si 2.43 8.42 0.60; Si 9.35 6.47 0.44; Si 3.01 3.03 0.60"}}, {"copies": 8, "per_nm²": 5.9, "each_further_copy_eV": {"rev-vdW-DF2": -1.88, "r²SCAN+rVV10": -1.97, "optB88-vdW": -1.64, "RPBE": -1.58, "range": "0.39 eV, 22% of their mean size (0.33 eV without RPBE)", "signs": "agree"}, "mean_of_all_copies_eV": {"rev-vdW-DF2": -2.02, "r²SCAN+rVV10": -2.1, "optB88-vdW": -1.8, "RPBE": -1.68}, "in_rev-vdW-DF2": {"copies_by_their_bonds": {"Si to 5 Ru": 8}, "bonds_to_the_slab_Å": {"Si–Ru": "2.40 to 2.55"}, "to_the_nearest_other_copy_Å": "2.71", "contacts_of_bonding_length_between_copies": {"Si–Si": 8}, "mean_bader_charge_e": 0.3, "work_function_eV": 4.97, "largest_move_of_a_slab_atom_Å": 0.2, "the_last_copy's_wavenumbers_cm-1": "234 243 255", "structure_Å": "Si 2.75 5.75 0.64; Si 2.46 8.45 0.64; Si 3.05 3.06 0.64; Si 2.17 11.14 0.64; Si 9.56 3.76 0.51; Si 9.26 6.46 0.51; Si 9.85 1.07 0.51; Si 8.97 9.15 0.51"}}, {"copies": 10, "per_nm²": 7.4, "each_further_copy_eV": {"rev-vdW-DF2": -1.39, "r²SCAN+rVV10": -1.43, "optB88-vdW": -1.2, "RPBE": -1.07, "range": "0.36 eV, 28% of their mean size (0.23 eV without RPBE)", "signs": "agree"}, "mean_of_all_copies_eV": {"rev-vdW-DF2": -1.89, "r²SCAN+rVV10": -1.97, "optB88-vdW": -1.68, "RPBE": -1.56}, "in_rev-vdW-DF2": {"copies_by_their_bonds": {"Si to 5 Ru": 8, "Si to 3 Ru": 2}, "bonds_to_the_slab_Å": {"Si–Ru": "2.39 to 2.57"}, "to_the_nearest_other_copy_Å": "2.67 to 2.73", "contacts_of_bonding_length_between_copies": {"Si–Si": 12}, "mean_bader_charge_e": 0.3, "work_function_eV": 4.97, "largest_move_of_a_slab_atom_Å": 0.21, "the_last_copy_is_bonded": "Si to 5 Ru", "the_last_copy's_wavenumbers_cm-1": "244 250 262", "structure_Å": "Si 7.21 4.87 1.36; Si 9.29 6.44 0.54; Si 3.05 3.07 0.64; Si 3.35 0.35 0.64; Si 2.76 5.74 0.64; Si 2.47 8.46 0.65; Si 9.58 3.79 0.54; Si 7.80 -0.52 1.36; Si 8.99 9.18 0.54; Si 9.87 1.05 0.54"}}, {"copies": 12, "per_nm²": 8.9, "each_further_copy_eV": {"rev-vdW-DF2": -1.03, "r²SCAN+rVV10": -1.07, "optB88-vdW": -0.87, "RPBE": -0.7, "range": "0.37 eV, 40% of their mean size (0.20 eV without RPBE)", "signs": "agree"}, "mean_of_all_copies_eV": {"rev-vdW-DF2": -1.75, "r²SCAN+rVV10": -1.82, "optB88-vdW": -1.55, "RPBE": -1.41}, "in_rev-vdW-DF2": {"copies_by_their_bonds": {"Si to 5 Ru": 8, "Si to 3 Ru": 4}, "bonds_to_the_slab_Å": {"Si–Ru": "2.35 to 2.74"}, "to_the_nearest_other_copy_Å": "2.33 to 2.71", "contacts_of_bonding_length_between_copies": {"Si–Si": 14}, "mean_bader_charge_e": 0.3, "work_function_eV": 4.94, "largest_move_of_a_slab_atom_Å": 0.27, "the_last_copy_is_bonded": "Si to 5 Ru", "the_last_copy's_wavenumbers_cm-1": "219 251 308", "structure_Å": "Si 6.94 7.56 1.36; Si 7.53 2.17 1.36; Si 8.96 9.14 0.53; Si 9.25 6.47 0.54; Si 9.55 3.75 0.53; Si 9.84 1.08 0.54; Si 1.01 2.83 1.44; Si 0.43 8.22 1.44; Si 2.66 8.47 0.80; Si 2.80 5.77 0.62; Si 3.24 3.08 0.80; Si 2.22 11.15 0.62"}}, {"copies": 16, "per_nm²": 11.8, "each_further_copy_eV": {"rev-vdW-DF2": -0.88, "r²SCAN+rVV10": -0.81, "optB88-vdW": -0.69, "RPBE": -0.51, "range": "0.37 eV, 51% of their mean size (0.19 eV without RPBE)", "signs": "agree"}, "mean_of_all_copies_eV": {"rev-vdW-DF2": -1.53, "r²SCAN+rVV10": -1.57, "optB88-vdW": -1.33, "RPBE": -1.19}, "in_rev-vdW-DF2": {"copies_by_their_bonds": {"Si to 3 Ru": 8, "Si to 5 Ru": 8}, "bonds_to_the_slab_Å": {"Si–Ru": "2.41 to 2.69"}, "to_the_nearest_other_copy_Å": "2.37 to 2.71", "contacts_of_bonding_length_between_copies": {"Si–Si": 20}, "mean_bader_charge_e": 0.27, "work_function_eV": 4.99, "largest_move_of_a_slab_atom_Å": 0.24, "the_last_copy_is_bonded": "Si to 5 Ru", "the_last_copy's_wavenumbers_cm-1": "220 224 371", "structure_Å": "Si 7.10 0.77 1.66; Si 6.22 8.85 1.66; Si 6.51 6.16 1.66; Si 6.81 3.47 1.66; Si 8.97 9.15 0.51; Si 9.26 6.46 0.51; Si 9.55 3.76 0.51; Si 9.84 1.07 0.51; Si 1.00 2.84 1.55; Si 1.29 0.14 1.55; Si 0.41 8.22 1.55; Si 0.70 5.53 1.55; Si 2.62 8.46 0.74; Si 2.91 5.77 0.74; Si 3.21 3.07 0.74; Si 2.33 11.16 0.74"}}, {"copies": 20, "per_nm²": 14.8, "each_further_copy_eV": {"rev-vdW-DF2": -0.18, "r²SCAN+rVV10": -0.23, "optB88-vdW": -0.02, "RPBE": 0.04, "range": "0.27 eV, 230% of their mean size (0.21 eV without RPBE)", "signs": "differ, but only by RPBE's"}, "mean_of_all_copies_eV": {"rev-vdW-DF2": -1.26, "r²SCAN+rVV10": -1.3, "optB88-vdW": -1.07, "RPBE": -0.94}, "in_rev-vdW-DF2": {"copies_by_their_bonds": {"Si to 3 Ru": 8, "Si to 5 Ru": 8, "Si to 2 Ru": 4}, "bonds_to_the_slab_Å": {"Si–Ru": "2.41 to 2.97"}, "to_the_nearest_other_copy_Å": "2.33 to 2.48", "contacts_of_bonding_length_between_copies": {"Si–Si": 30}, "mean_bader_charge_e": 0.26, "work_function_eV": 4.84, "largest_move_of_a_slab_atom_Å": 0.37, "the_last_copy_is_bonded": "Si to 3 Ru", "the_last_copy's_wavenumbers_cm-1": "186 286 334", "structure_Å": "Si 7.98 5.01 1.70; Si 5.67 8.69 1.86; Si 7.39 10.40 1.70; Si 9.09 9.15 0.47; Si 9.43 6.46 0.47; Si 2.82 5.76 0.71; Si 6.25 3.31 1.86; Si 2.52 8.49 0.70; Si 9.67 3.76 0.47; Si 10.96 9.48 2.27; Si 10.01 1.07 0.47; Si 6.54 0.88 1.79; Si 3.10 3.10 0.70; Si 3.40 0.37 0.71; Si 0.68 5.84 1.64; Si 0.44 8.21 1.73; Si 11.54 4.09 2.27; Si 1.03 2.81 1.73; Si 1.26 0.45 1.64; Si 5.96 6.27 1.79"}}, {"copies": 24, "per_nm²": 17.7, "mean_of_all_copies_eV": {"rev-vdW-DF2": -1.01, "r²SCAN+rVV10": -1.04, "optB88-vdW": -0.83, "RPBE": -0.72}, "in_rev-vdW-DF2": {"copies_by_their_bonds": {"Si to 5 Ru": 8, "Si to 2 Ru": 7, "Si to 3 Ru": 6, "Si to 1 Ru": 3}, "bonds_to_the_slab_Å": {"Si–Ru": "2.29 to 2.89"}, "to_the_nearest_other_copy_Å": "2.31 to 2.67", "contacts_of_bonding_length_between_copies": {"Si–Si": 47}, "mean_bader_charge_e": 0.27, "work_function_eV": 4.59, "largest_move_of_a_slab_atom_Å": 0.85, "the_last_copy_is_bonded": "Si to 5 Ru", "the_last_copy's_wavenumbers_cm-1": "277 327 390", "structure_Å": "Si 7.54 7.65 1.82; Si 9.81 7.71 2.68; Si 7.50 10.76 1.68; Si 9.49 6.50 0.35; Si 10.11 1.19 0.20; Si 10.97 1.02 2.44; Si 5.40 8.80 2.05; Si 0.68 8.83 1.90; Si 1.29 0.87 1.57; Si 10.14 5.35 2.56; Si 8.07 4.56 1.60; Si 6.54 0.87 1.77; Si 5.71 6.03 2.05; Si 0.62 6.43 1.60; Si 9.85 3.63 0.33; Si 1.55 2.88 2.72; Si 2.58 8.45 0.65; Si 3.38 0.34 0.68; Si -0.31 4.35 2.33; Si 6.16 3.28 1.85; Si 2.74 5.76 0.68; Si 2.95 3.14 0.75; Si 11.16 9.71 2.53; Si 9.21 9.15 0.34"}}, {"copies": 32, "per_nm²": 23.6, "mean_of_all_copies_eV": {"rev-vdW-DF2": -0.61, "r²SCAN+rVV10": -0.61, "optB88-vdW": -0.4, "RPBE": -0.32}, "in_rev-vdW-DF2": {"copies_by_their_bonds": {"Si to 3 Ru": 8, "Si to 2 Ru": 8, "Si to 1 Ru": 8, "Si to 5 Ru": 4, "Si to 4 Ru": 4}, "bonds_to_the_slab_Å": {"Si–Ru": "2.26 to 2.79"}, "to_the_nearest_other_copy_Å": "2.45 to 2.65", "contacts_of_bonding_length_between_copies": {"Si–Si": 96}, "mean_bader_charge_e": 0.24, "work_function_eV": 4.67, "largest_move_of_a_slab_atom_Å": 0.66, "the_last_copy_is_bonded": "Si to 1 Ru", "the_last_copy's_wavenumbers_cm-1": "196 200 212", "structure_Å": "Si 7.51 4.91 1.48; Si 7.80 2.21 1.48; Si 6.93 10.29 1.48; Si 7.22 7.60 1.48; Si 9.92 1.08 0.35; Si 9.04 9.16 0.35; Si 9.34 6.47 0.35; Si 9.63 3.77 0.35; Si 3.03 4.42 0.45; Si 3.32 1.73 0.45; Si 2.45 9.81 0.45; Si 2.74 7.12 0.45; Si -0.77 6.73 2.61; Si -0.49 4.04 2.61; Si -0.19 1.34 2.61; Si -1.08 9.43 2.61; Si 9.74 5.16 2.62; Si 10.04 2.45 2.62; Si 9.16 10.55 2.62; Si 9.45 7.84 2.62; Si 1.65 0.18 1.41; Si 0.78 8.27 1.41; Si 1.07 5.57 1.41; Si 1.36 2.88 1.41; Si 5.34 8.76 2.62; Si 5.63 6.06 2.62; Si 5.93 3.37 2.62; Si 6.22 0.68 2.62; Si 3.44 7.19 2.80; Si 3.73 4.49 2.80; Si 4.02 1.80 2.80; Si 3.15 9.89 2.80"}}], "denser_layers": "The search stopped at our limit of 24 copies a nm². The last rows may lie past any real saturation.", "lower_structures": ["In rev-vdW-DF2, with 24 in the cell, a start in which a copy rose out of contact with the slab ended 1.55 eV a cell lower, so that layer is at best metastable.", "In rev-vdW-DF2, with 32 in the cell, a start in which one of the slab's atoms left its site ended 9.26 eV a cell lower, so that layer is at best metastable."], "whether_the_methods_agree_on_further_copies": {"margin_eV": 0.05, "on_each_member's_sign": {"agree": 6, "disagree": 0, "too_close_to_tell": 1}, "on_each_pair's_order": {"agree": 21, "disagree": 0}}, "doubts": ["Some of these results are doubtful; see the notes after them."], "notes_on_the_results": {"doubts": ["The layer of 28 has no energy. In DFT a copy rose out of contact with the slab.", "With 24 in the cell, atoms of the slab move by up to 0.8 Å, which the listed structures don't show. So those energies include a lifting of atoms or a rebuilding of the face, which wasn't searched for itself. They can lie several eV a cell above the lowest, so no further copy's energy is listed between such a row and the next."]}, "run_times": ["a search for a fragment's layers with the learned potential PET-MAD (112 atoms): 3,566 s on 16 vCPUs (AMD EPYC).", "anneals by molecular dynamics, and relaxations with a learned potential, and not DFT, 10 runs (81 to 112 atoms): 100 to 140 s each on one shared H100.", "relaxations with a learned potential, and not DFT, 10 runs (81 to 112 atoms): 1 to 4 s each on one shared H100.", "rev-vdW-DF2 relaxation of a slab in our DFT code, 40 runs (80 to 112 atoms): 45 to 1,031 s each on 16 vCPUs (AMD EPYC, Intel Xeon).", "rev-vdW-DF2 single point on a slab in our DFT code, with a search for lower electronic states, 11 runs (80 to 112 atoms): 31 to 785 s each on 16 vCPUs (AMD EPYC).", "r²SCAN+rVV10 single point on a slab in our DFT code, with a search for lower electronic states, 10 runs (80 to 112 atoms): 170 to 407 s each on 16 vCPUs (AMD EPYC).", "optB88-vdW single point on a slab in our DFT code, with a search for lower electronic states, 10 runs (80 to 112 atoms): 45 to 96 s each on 16 vCPUs (AMD EPYC).", "RPBE single point on a slab in our DFT code, with a search for lower electronic states, 10 runs (80 to 112 atoms): 39 to 82 s each on 16 vCPUs (AMD EPYC).", "rev-vdW-DF2 force constants of an adsorbate by finite differences in our DFT code, 9 runs (81 to 112 atoms): 107 to 194 s each on 16 vCPUs (AMD EPYC)."]}